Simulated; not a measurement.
{"material": "amorphous SiO₂/largely crystalline HfO₂ with an oxide layer of 50% Ga and 50% Lu", "family": "dipole layers between amorphous silica and largely crystalline hafnia", "design": {"dopant": "Ga", "codopant": "Lu", "share": 50}, "added_cations_1e14_per_cm2": {"Ga": 3.63, "Lu": 3.63}, "method": "Learned potentials made this structure. NEP89 quenched the two films, and PET-MAD relaxed them, and then, with every mass set to 25 u, melted the middle of the stack at 5000 K, held it at 3200 K for 4.5 ps, cooled it to 1400 K in 9 ps and then to 100 K, and relaxed it. r²SCAN at 500 eV (PAW, Γ point, dipole correction) then relaxed it for up to 12 steps, towards 0.12 eV/Å. Atoms tagged 0 stayed where the potentials put them, and those tagged 2 moved as one body. The undoped stacks' and crystalline oxides' values were calculated beforehand in the DFT code, with the same PAW files. A threshold shift is the vacuum step of a blank, which is the same stack with a layer of HfO₂, less this stack's.", "check_against_measurements": "This method missed its check: for six elements, differences between mean shifts were 0.32 V off, where 0.25 was allowed and predicting no change gives 0.44. That supports a large change's direction, and not its size. The other quantities are unchecked. No measured shift was compared for Ga. No measured shift was compared for Lu.", "limits": "There is no silicon channel, gate metal or fixed charge, and the layer was put at the interface by hand. The potentials have no explicit long-range electrostatics. PET-MAD's energies favour large dipoles more than r²SCAN's do, so it probably exaggerates differences between layers. The slab's free faces can set its gap. The melt's height is fixed by an assumed volume for each oxide, which the added thickness mostly repeats.", "note": "This is one small glass. Its step scatters from glass to glass by 0.6 to 1.2 V, depending on the layer, so only the mean of many is a prediction. A state's shares are as the DFT code divides it among the atoms, and another division would give other shares.", "zero_of_the_shifts": "The blank only adds HfO₂ to HfO₂, which should shift nothing, yet its vacuum step lies 0.26 ± 0.05 V from that of the stack with no layer, for an unknown cause. So the zero of these shifts is unsure by about that much, and those from the blank were mostly more negative than the measured ones.", "threshold_shift_of_all_cells_V": {"mean": 0.022, "standard_error": 0.071, "cells": 127, "mean_from_the_stack_with_no_layer": 0.288}, "r2SCAN": {"vacuum_step_hafnia_less_silica_eV": -1.634, "slab_gap_eV": 3.889, "highest_filled_state_shares": {"Si": 0.04, "O": 0.88, "Hf": 0.0, "Lu": 0.08, "Ga": 0.0}, "lowest_empty_state_shares": {"Si": 0.0, "O": 0.39, "Hf": 0.6, "Lu": 0.0, "Ga": 0.0}, "threshold_shift_V": 0.106, "largest_force_left_eV_per_angstrom": 0.337, "dopants": {"Ga": {"effective_coordination_number": 4.52, "oxygen_bond_angstrom": 1.919, "share_of_its_oxygens_on_Si": 0.12, "share_of_its_oxygens_on_Hf": 0.82}, "Lu": {"effective_coordination_number": 4.84, "oxygen_bond_angstrom": 2.172, "share_of_its_oxygens_on_Si": 0.58, "share_of_its_oxygens_on_Hf": 0.53}}, "Si_O_Si_bridges": 42, "oxygens_on_one_Si": 12, "O_O_bonds": 0}, "structure_from_the_learned_potentials": {"cell_angstrom": [10.5, 10.5, 29.0], "elements": "Si O O O O O O O O O Si O Si O O Si Si Si O O O O Si O O O O O Si O O Si O O O Si Si O O O O O O O O Si O Si O O Si Si Si O Si Si Si Si O O Si O O Si O O O Si O O Si O O O Hf Hf Hf O O Hf Hf O O O O Hf O O O Hf O O Hf O O O Hf O O Hf Hf Hf O Hf O O O O Hf O Hf O O O Hf Hf O O O O Hf O Hf O Hf O O O O Hf O O O O O O O Hf O O O O Hf Hf O Lu O Lu O O Ga Ga O Lu O O O Lu Ga O Ga O O O", "tags": "10111111100010110000100100100100111111000100100010111111100011001100011121121111111122221112121212122121122122222111212221212212122211211121122211111111111111111111", "positions_angstrom": [[7.654, 4.292, 13.006], [1.604, 3.578, 8.72], [8.76, 1.7, 9.862], [1.779, 0.896, 12.469], [7.514, 5.733, 12.279], [8.171, 9.656, 9.841], [7.004, 1.005, 11.887], [8.164, 3.333, 11.821], [5.14, 8.931, 10.636], [5.848, 6.997, 9.082], [1.526, 3.075, 7.186], [8.261, 9.441, 5.455], [8.309, 1.784, 11.436], [1.726, 1.472, 7.121], [10.099, 6.359, 11.736], [0.729, 7.459, 11.418], [8.939, 3.014, 6.102], [4.393, 4.19, 7.128], [9.164, 0.213, 7.578], [5.529, 4.785, 6.07], [4.125, 0.068, 12.445], [5.599, 0.946, 6.284], [9.341, 0.075, 5.961], [6.203, 3.936, 13.627], [7.541, 5.536, 7.64], [2.897, 3.779, 6.523], [4.24, 3.488, 15.437], [0.413, 10.182, 5.699], [8.28, 0.438, 8.899], [2.237, 7.046, 11.947], [4.138, 5.215, 8.361], [7.196, 8.347, 6.088], [0.619, 2.661, 10.946], [8.34, 8.173, 12.394], [2.698, 9.67, 10.266], [0.478, 1.142, 11.466], [1.26, 9.434, 9.529], [3.145, 3.796, 17.623], [1.435, 9.415, 7.939], [3.192, 10.084, 6.051], [8.231, 4.339, 5.398], [9.583, 1.056, 12.272], [5.116, 2.912, 7.824], [6.744, 0.899, 8.614], [8.244, 6.804, 9.957], [7.1, 5.345, 6.08], [7.702, 2.66, 7.125], [7.386, 6.855, 8.584], [3.47, 7.695, 8.954], [7.171, 6.848, 5.4], [1.957, 3.272, 10.294], [4.408, 6.439, 9.322], [3.383, 1.431, 12.119], [8.808, 4.31, 14.129], [4.06, 9.133, 9.52], [8.507, 6.768, 11.566], [5.164, 2.829, 14.233], [1.708, 10.411, 6.682], [7.702, 8.119, 7.617], [9.097, 1.572, 5.31], [3.07, 4.418, 16.087], [3.82, 5.473, 13.345], [4.488, 10.1, 8.28], [6.295, 1.896, 7.422], [0.689, 7.955, 9.891], [0.439, 0.155, 10.17], [5.653, 8.899, 6.105], [4.717, 10.113, 6.671], [10.487, 3.394, 6.612], [3.148, 2.182, 10.652], [3.208, 5.686, 11.895], [2.259, 4.606, 11.163], [4.507, 6.054, 23.69], [1.033, 6.065, 20.06], [2.497, 7.81, 19.569], [5.946, 9.557, 22.163], [10.264, 2.312, 18.202], [8.717, 6.038, 19.744], [9.688, 2.721, 16.335], [7.56, 0.883, 19.521], [10.236, 6.262, 18.416], [3.484, 2.578, 19.791], [6.178, 2.599, 20.053], [0.946, 9.368, 19.976], [2.065, 6.056, 23.639], [0.695, 2.556, 22.158], [9.758, 9.556, 23.69], [4.831, 0.807, 21.872], [3.696, 5.953, 16.121], [7.377, 4.413, 19.597], [6.662, 7.186, 17.931], [10.08, 7.806, 21.875], [9.873, 8.614, 14.091], [4.832, 7.805, 21.877], [4.027, 2.543, 13.094], [10.081, 4.307, 21.874], [7.652, 7.766, 16.203], [2.065, 2.556, 23.631], [3.82, 8.134, 14.438], [8.611, 4.304, 23.267], [5.948, 2.556, 22.168], [9.983, 4.531, 15.642], [9.758, 6.055, 23.69], [7.646, 7.886, 19.603], [3.999, 0.696, 18.057], [4.831, 4.305, 21.876], [2.107, 0.804, 21.676], [0.979, 0.636, 18.15], [0.696, 6.057, 22.164], [2.065, 9.56, 23.637], [3.359, 4.303, 23.264], [7.316, 2.558, 23.646], [7.359, 4.301, 21.683], [8.951, 0.611, 17.968], [4.866, 2.597, 18.329], [2.179, 4.256, 19.509], [7.359, 0.811, 21.683], [3.495, 5.939, 19.345], [7.358, 7.806, 21.682], [4.506, 9.555, 23.687], [3.359, 0.804, 23.262], [8.685, 9.655, 20.013], [5.945, 6.054, 22.166], [6.181, 6.15, 20.108], [3.36, 7.804, 23.265], [7.316, 9.559, 23.637], [6.219, 9.597, 19.704], [2.109, 4.307, 21.677], [9.456, 7.032, 15.078], [8.61, 7.805, 23.266], [9.759, 2.554, 23.687], [10.08, 0.805, 21.872], [8.476, 9.508, 15.18], [1.226, 8.961, 14.855], [4.506, 2.553, 23.69], [4.014, 8.073, 17.891], [9.169, 8.111, 18.045], [2.472, 0.701, 19.566], [7.316, 6.057, 23.639], [0.572, 4.34, 18.164], [0.959, 2.533, 19.986], [2.108, 7.805, 21.681], [0.696, 9.556, 22.162], [8.612, 0.805, 23.266], [6.413, 6.833, 15.065], [2.647, 9.19, 13.036], [3.471, 9.516, 19.932], [6.904, 9.535, 11.437], [4.388, 5.987, 10.861], [6.424, 9.461, 16.783], [5.105, 6.227, 18.434], [10.088, 9.717, 18.716], [8.662, 2.795, 19.369], [7.442, 0.713, 16.079], [6.497, 1.451, 17.871], [1.554, 4.536, 15.515], [5.884, 4.446, 18.179], [2.597, 7.905, 16.181], [4.731, 6.536, 14.53], [1.316, 7.508, 17.882], [5.074, 9.621, 18.149], [6.026, 1.661, 14.902], [0.54, 8.775, 12.344], [8.966, 5.482, 17.06]]}, "structure_after_r2SCAN": {"cell_angstrom": [10.5, 10.5, 29.0], "elements": "Si O O O O O O O O O Si O Si O O Si Si Si O O O O Si O O O O O Si O O Si O O O Si Si O O O O O O O O Si O Si O O Si Si Si O Si Si Si Si O O Si O O Si O O O Si O O Si O O O Hf Hf Hf O O Hf Hf O O O O Hf O O O Hf O O Hf O O O Hf O O Hf Hf Hf O Hf O O O O Hf O Hf O O O Hf Hf O O O O Hf O Hf O Hf O O O O Hf O O O O O O O Hf O O O O Hf Hf O Lu O Lu O O Ga Ga O Lu O O O Lu Ga O Ga O O O", "tags": "10111111100010110000100100100100111111000100100010111111100011001100011121121111111122221112121212122121122122222111212221212212122211211121122211111111111111111111", "positions_angstrom": [[7.449, 4.385, 12.948], [1.604, 3.578, 8.72], [8.697, 1.701, 9.909], [1.682, 0.945, 12.405], [7.319, 5.711, 12.016], [8.162, 9.654, 9.839], [6.939, 0.921, 11.915], [8.016, 3.263, 11.945], [5.033, 8.911, 10.663], [5.848, 6.997, 9.082], [1.526, 3.075, 7.186], [8.261, 9.441, 5.455], [8.216, 1.746, 11.478], [1.726, 1.472, 7.121], [10.038, 6.314, 11.704], [0.625, 7.458, 11.379], [8.939, 3.014, 6.102], [4.393, 4.19, 7.128], [9.164, 0.213, 7.578], [5.529, 4.785, 6.07], [4.045, 0.18, 12.449], [5.599, 0.946, 6.284], [9.341, 0.075, 5.961], [6.004, 4.082, 13.62], [7.541, 5.536, 7.64], [2.897, 3.779, 6.523], [3.887, 3.622, 15.346], [0.413, 10.182, 5.699], [8.28, 0.438, 8.899], [2.143, 7.086, 11.885], [4.138, 5.215, 8.361], [7.196, 8.347, 6.088], [0.526, 2.708, 10.923], [8.285, 8.11, 12.383], [2.631, 9.657, 10.266], [0.383, 1.181, 11.41], [1.193, 9.439, 9.514], [2.593, 3.982, 17.425], [1.435, 9.415, 7.939], [3.192, 10.084, 6.051], [8.231, 4.339, 5.398], [9.525, 1.04, 12.279], [5.116, 2.912, 7.824], [6.744, 0.899, 8.614], [8.292, 6.845, 9.906], [7.1, 5.345, 6.08], [7.702, 2.66, 7.125], [7.386, 6.855, 8.584], [3.456, 7.695, 8.915], [7.171, 6.848, 5.4], [1.884, 3.295, 10.283], [4.396, 6.448, 9.312], [3.272, 1.502, 12.063], [8.597, 4.675, 14.036], [4.0, 9.135, 9.504], [8.454, 6.729, 11.514], [4.876, 3.015, 14.142], [1.708, 10.411, 6.682], [7.702, 8.119, 7.617], [9.097, 1.572, 5.31], [2.836, 4.696, 15.975], [3.647, 5.534, 13.349], [4.488, 10.1, 8.28], [6.295, 1.896, 7.422], [0.601, 7.965, 9.853], [0.378, 0.186, 10.119], [5.653, 8.899, 6.105], [4.717, 10.113, 6.671], [10.487, 3.394, 6.612], [3.055, 2.18, 10.573], [3.109, 5.731, 11.862], [2.18, 4.628, 11.147], [3.847, 6.319, 23.468], [0.434, 6.327, 19.87], [1.919, 8.058, 19.356], [5.285, 9.822, 21.942], [9.685, 2.598, 17.962], [8.084, 6.281, 19.528], [9.478, 3.104, 16.099], [6.948, 1.158, 19.3], [9.646, 6.567, 18.283], [2.862, 2.802, 19.576], [5.556, 2.81, 19.839], [0.326, 9.627, 19.773], [1.405, 6.321, 23.417], [0.035, 2.821, 21.936], [9.097, 9.82, 23.468], [4.171, 1.072, 21.65], [3.724, 6.089, 16.186], [6.734, 4.689, 19.394], [6.124, 7.328, 17.694], [9.42, 8.071, 21.654], [9.721, 8.818, 13.994], [4.172, 8.07, 21.655], [3.795, 2.73, 12.966], [9.421, 4.572, 21.652], [7.315, 7.859, 16.106], [1.405, 2.821, 23.41], [3.473, 8.156, 14.412], [7.951, 4.569, 23.045], [5.288, 2.82, 21.946], [9.758, 4.987, 15.522], [9.097, 6.32, 23.468], [6.977, 8.155, 19.392], [3.408, 0.888, 17.858], [4.171, 4.569, 21.654], [1.446, 1.068, 21.454], [0.381, 0.913, 17.965], [0.036, 6.322, 21.942], [1.405, 9.824, 23.415], [2.699, 4.568, 23.042], [6.656, 2.823, 23.424], [6.699, 4.566, 21.461], [8.379, 0.893, 17.732], [4.288, 2.772, 18.126], [1.596, 4.517, 19.288], [6.698, 1.076, 21.461], [2.891, 6.163, 19.095], [6.698, 8.07, 21.46], [3.846, 9.82, 23.466], [2.699, 1.069, 23.04], [8.055, 9.945, 19.801], [5.285, 6.319, 21.944], [5.526, 6.422, 19.877], [2.7, 8.069, 23.044], [6.656, 9.824, 23.415], [5.582, 9.813, 19.457], [1.449, 4.572, 21.456], [9.754, 7.166, 14.938], [7.95, 8.07, 23.044], [9.099, 2.819, 23.465], [9.42, 1.07, 21.65], [8.178, 9.526, 15.107], [1.042, 9.279, 14.723], [3.846, 2.818, 23.468], [3.39, 8.286, 17.668], [8.589, 8.393, 17.908], [1.878, 0.931, 19.357], [6.656, 6.322, 23.417], [0.01, 4.718, 17.876], [0.307, 2.868, 19.748], [1.448, 8.07, 21.46], [0.036, 9.821, 21.94], [7.951, 1.07, 23.045], [6.265, 7.016, 14.739], [2.518, 9.298, 12.942], [2.848, 9.757, 19.762], [6.847, 9.46, 11.402], [4.324, 6.012, 10.86], [5.92, 9.561, 16.593], [4.482, 6.422, 18.059], [9.494, 10.014, 18.528], [8.016, 3.096, 19.055], [6.965, 0.733, 15.927], [5.894, 1.592, 17.648], [1.426, 5.315, 15.414], [5.292, 4.622, 17.978], [1.956, 7.747, 15.922], [4.548, 6.695, 14.45], [0.717, 7.788, 17.706], [4.483, 9.815, 17.851], [5.638, 1.774, 14.758], [0.412, 8.792, 12.271], [8.44, 5.971, 16.722]]}, "run_times": ["melt and quench of 2 cells with the learned potential PET-MAD, 64 runs (164 atoms): 2,019 to 6,539 s each on 4 vCPUs (AMD EPYC, Intel Xeon).", "r²SCAN relaxation, 128 runs (164 atoms): 152 to 1,283 s each on 16 vCPUs (AMD EPYC, Intel Xeon).", "HSE06 single point, 3 runs (164 atoms): 629 to 732 s each on 16 vCPUs (AMD EPYC)."]}